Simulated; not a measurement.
{"formula": "La6IrZn5", "space_group": "Cmmm", "property": "plasma frequency and Fermi velocity", "method": {"name": "r²SCAN", "program": "Our DFT code and BoltzTraP2 26.3.1", "known_error": "In our tests on 28 metals, its plasma frequencies missed the measured ones by 13% in the median and were mostly too high, most of all in the magnets Fe and FeSn, at 1.7 and 2.6 times the measured."}, "notes": ["BoltzTraP2 interpolated the bands from 15802 irreducible k-points. The sums over the Fermi surface are at 300 K, without spin–orbit coupling. The plasma frequency is Drude's, unscreened. All electrons are taken to have one mean free path λ, which isn't calculated. Correlations that make electrons heavier are left out."], "structure": {"cell": {"a": 5.262, "b": 15.806, "c": 7.45}, "sites": [["La", "4k", 0, 0, 0.2364], ["La", "8n", 0, 0.3429, 0.2431], ["Ir", "2b", 0.5, 0, 0], ["Zn", "2c", 0.5, 0, 0.5], ["Zn", "4i", 0, 0.1807, 0], ["Zn", "4j", 0, 0.1753, 0.5]], "relaxed_in": "r²SCAN", "starting_structure": "a calculated one from the Alexandria database"}, "values": {"plasma_frequency_eV": 3.16, "rms_fermi_velocity_1e5_m_per_s": 3.6, "resistivity_times_mean_free_path_1e-16_ohm_m2": 20.0, "lowest_plasma_frequency_eV": 3.09, "highest_plasma_frequency_eV": 3.25, "resistivity_times_mean_free_path_along_best_axis_1e-16_ohm_m2": 18.0, "resistivity_times_mean_free_path_along_worst_axis_1e-16_ohm_m2": 21.2}, "ground_state": {"method": "r²SCAN", "program": "our DFT code", "energy_above_hull_meV_per_atom": 29, "magnetic_order": "none"}, "repeats": [{"of": "a sum over the Fermi surface", "report": ["Fermi surface at 300 K, on the structure that our DFT code relaxed, by BoltzTraP2 on VASP's bands in r²SCAN without spin–orbit coupling.", "The plasma frequency is 3.22 eV along a, 3.13 along b and 3.05 along c, with a root mean square of 3.13. The root-mean-square velocity is 3.57 × 10⁵ m/s. On its own k-mesh and at 300 K, this sum has 0.76 states per eV and atom at the Fermi level.", "With one mean free path for all electrons, the resistivity times that path is 18.2 × 10⁻¹⁶ Ω m² along a, 21.3 along c and 21.3 along b, with a harmonic mean of 20.2.", "Each run chooses its own uniform k-mesh, which here has 41,472 points, so part of any difference from another run may be the mesh's."], "run_times": {"this_calculation": ["BoltzTraP2, band interpolation and Boltzmann transport, 5 runs (12 atoms, 8 bands): from 3 s (330 irreducible k-points) to 26 s (2,096 irreducible k-points) on 4 vCPUs, summing to 43 s.", "BoltzTraP2, band interpolation and Boltzmann transport (12 atoms, 8 bands, 5,725 irreducible k-points): 2.2 min on 32 vCPUs (AMD EPYC)."]}}], "notes_on_the_results": {"notes": ["The plasma frequency is 3.25 eV along a, 3.15 along b and 3.09 along c, with a root mean square of 3.16. On their own k-mesh, these sums have 0.76 states per eV and atom at the Fermi level.", "The resistivity times λ is 18.0 × 10⁻¹⁶ Ω m² along a, 21.0 along c and 21.2 along b, with a harmonic mean of 20.0."]}, "run_times": {"this_property": ["Our DFT code, r²SCAN single point with band energies, 25 runs (12 atoms, 144 k-points): from 18 s (bands at 60 k-points) to 87 s (bands at 1,756 k-points) on 16 vCPUs (AMD EPYC), summing to 23 min.", "BoltzTraP2, band interpolation and Boltzmann transport, 5 runs (12 atoms, 8 bands): from 3 s (60 irreducible k-points) to 38 s (2,096 irreducible k-points) on 4 vCPUs (AMD EPYC), summing to 57 s.", "BoltzTraP2, band interpolation and Boltzmann transport, 2 runs (12 atoms, 8 bands): 2.8 min (5,725 irreducible k-points) and 14 min (15,802 irreducible k-points) on 32 vCPUs.", "Together these used 15 vCPU-hours."]}}